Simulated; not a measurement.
{"formula": "Mg4Cu2In5", "space_group": "P2/m", "property": "plasma frequency and Fermi velocity", "method": {"name": "r²SCAN", "program": "The DFT code and BoltzTraP2 26.3.1", "known_error": "In our tests on 28 metals, its plasma frequencies missed the measured ones by 13% in the median and were mostly too high, most of all in the magnets Fe and FeSn, at 1.7 and 2.6 times the measured."}, "notes": ["BoltzTraP2 interpolated the bands from 14422 irreducible k-points. The sums over the Fermi surface are at 300 K, without spin–orbit coupling. The plasma frequency is Drude's, unscreened. All electrons are taken to have one mean free path λ, which isn't calculated. Correlations that make electrons heavier are left out."], "values": {"plasma_frequency_eV": 6.56, "rms_fermi_velocity_1e5_m_per_s": 10.2, "resistivity_times_mean_free_path_1e-16_ohm_m2": 12.4, "lowest_plasma_frequency_eV": 5.69, "highest_plasma_frequency_eV": 7.61, "resistivity_times_mean_free_path_along_best_axis_1e-16_ohm_m2": 10.0, "resistivity_times_mean_free_path_along_worst_axis_1e-16_ohm_m2": 15.2}, "structure": {"cell": {"a": 7.489, "b": 3.289, "c": 9.226, "beta": 93.56}, "sites": [["Mg", "2m", 0.2881, 0, 0.5675], ["Mg", "2m", 0.3057, 0, 0.1491], ["Cu", "2n", 0.4268, 0.5, 0.372], ["In", "1b", 0, 0.5, 0], ["In", "2n", 0.0488, 0.5, 0.3345], ["In", "2n", 0.3527, 0.5, 0.8554]], "relaxed_in": "r²SCAN", "starting_structure": "a calculated one from the Alexandria database"}, "ground_state": {"method": "r²SCAN", "program": "dft", "energy_above_hull_meV_per_atom": 22, "magnetic_order": "none"}, "notes_on_the_results": {"notes": ["The plasma frequency is 7.61 eV along b, 6.24 at 24° from the normal to the bc plane and 5.69 at 14° from [10−1], with a root mean square of 6.56. On their own k-mesh, these sums have 0.33 states per eV and atom at the Fermi level.", "The resistivity times λ is 10.0 × 10⁻¹⁶ Ω m² along b, 13.1 at 20° from [101] and 15.2 at 8° from [10−1], with a harmonic mean of 12.4."]}, "run_times": {"this_property": ["r²SCAN single point with band energies, 23 runs (11 atoms, 192 k-points): from 12 s (bands at 95 k-points) to 58 s (bands at 1,603 k-points) on 16 vCPUs (AMD EPYC), summing to 12 min.", "BoltzTraP2, band interpolation and Boltzmann transport, 4 runs (11 atoms): from 10 s (6 bands, 95 irreducible k-points) to 27 s (7 bands, 1,806 irreducible k-points) on 4 vCPUs (Intel Xeon), summing to 69 s.", "BoltzTraP2, band interpolation and Boltzmann transport, 2 runs (11 atoms, 7 bands): 60 s (5,090 irreducible k-points) and 12 min (14,422 irreducible k-points) on 32 vCPUs (AMD EPYC).", "Together these used 10 vCPU-hours."]}}